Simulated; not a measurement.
{"title": "Diffusion of Ni through ScAl, by Al vacancies", "series": ["Guests in ScAl, on the Al site", "Ni in intermetallic compounds, on a host atom's site"], "method": "Plane-wave PAW DFT in our DFT code, in a neutral periodic cell of the ideal crystal, of fixed size, at 0 K, with no zero-point energy or spin–orbit coupling. The learned potential PET-OMat-S 1.0 proposed starting structures, and gives none of the values. r²SCAN relaxed them with quicker settings: a 2×2×2 k-mesh, a smearing of 0.2 eV, coarser grids, larger cores for a host's late metals, and plane waves that fade out around 390 eV. r²SCAN's energies are single points at those structures, on a 5×5×5 mesh (interpolated from a coarser one) with that cutoff at 510 eV and a search for lower electronic and magnetic states, and are extrapolated from a smearing of 0.1 eV to none. PBEsol, RPBE and optB86b-vdW gave single points on the coarse mesh, with spin only where r²SCAN has moments and with those structures stretched to each one's own lattice, and take r²SCAN's correction for the mesh.", "search": "The potential found 15 forms and tried 82 paths between them. r²SCAN then made 15 relaxations, screened the saddles that could matter by single points, and made 8 climbing-image elastic bands, from bent starts. No saddle's vibrations were calculated. The search allows one vacancy, within 6.1 Å of the guest, and at most one host atom on a wrong site, so it leaves out clusters of vacancies. This is diffusion through the perfect lattice, while in a real film grain boundaries are often much faster.", "definitions": "The migration barrier is the highest saddle of the lowest path found on which the guest can travel without end, over the defect's lowest form. The pair has to travel as a whole, so the vacancy must also get round the guest, or leave it and come back. A binding energy is positive where the two attract. The activation energies are the highest saddle over the lone guest on its site, with and without the cost of making the vacancy, and hold at low temperature while few guests are paired. But where a vacancy costs less than the binding energy, most guests on these sites are paired in equilibrium, so the one with equilibrium vacancies counts from the pair, and equals the migration barrier. Clusters aren't allowed for. A guest that prefers another sort of site has to pay that difference too. A removed host atom goes to a reservoir at either of two limits. Each is where the host meets that pure element (hexagonal close-packed Sc; face-centred cubic Al) or, if that comes first, where the other element's vacancies cost nothing. Each method has its own limits, which are named as in r²SCAN. These are outer bounds, which ignore antisites, the host's other compounds and any that the guest would form. A relaxation volume is by how much the defect would swell a free crystal, and directions are on the conventional cell's three axes.", "known_errors": "Against measurements, the main method's activation energies with equilibrium vacancies, taken at a pure element's chemical potential or midway between the two and not at these records' narrower limits, were 51% off on average (2.25 eV, and at worst 101% too high, for Mo in MoSi₂) for 10 cases in TiC, ZrC, NbC, NiAl, MoSi₂, TiSi₂, CoSi₂ and TiN, and 9 were too high. That misses our mark for the values. The other functionals erred alike. The cell's size and the search's limits explain a part. The rest, which wasn't tested, is probably that real samples are off stoichiometry, and diffuse by clusters of defects or along boundaries. So diffusion in a real film may be many decades faster. The barrier wasn't checked apart from the other terms. In tests, a final mesh 1.6 times as dense moved 9 barriers by 0.01 eV on average (0.4% of their size, and 0.03 eV at most), and 21 vacancies' formation energies by 0.03 eV on average (1.4% of their size, and 0.13 eV at most). Cells of twice the size moved 14 barriers by 0.09 eV on average (3.0% of their size, and 0.39 eV at most), and 12 vacancies' formation energies by 0.07 eV on average (2.3% of their size, and 0.29 eV at most). VASP in our DFT code's place moved 7 barriers by 0.01 eV on average (0.3% of their size, and 0.02 eV at most), and 4 vacancies' formation energies by 0.01 eV on average (0.3% of their size, and 0.02 eV at most). The search can miss a lower path or form. Of 53 routes that a test searched again, twice as hard and with other potentials, 4 ended with a saddle or a resting form over 0.1 eV lower, and 2 with one that much higher, by up to 23% of the barrier. Binding energies are less sure in proportion. The denser mesh moved 7 of them by 0.03 eV on average (9% of their size, and 0.06 eV at most), and the larger cells moved 10 by 0.04 eV (10%, and 0.14 eV at most).", "doubts": ["Some of these results are doubtful; see the notes after them."], "host": {"name": "ScAl", "structure": "CsCl type", "space_group": "Pm-3m (221)", "r²SCAN lattice constants, Å": [3.371, 3.371, 3.371], "r²SCAN bulk modulus, GPa": 81, "supercell": "108 sites, at least 14.3 Å from their images", "formation energy, eV per atom": {"r²SCAN": -0.49, "PBEsol": -0.47, "RPBE": -0.43, "optB86b-vdW": -0.48}, "r²SCAN mean Bader charges, e": {"Sc": 1.28, "Al": -1.28}, "r²SCAN chemical potentials, in eV from the pure elements'": {"Sc-rich": {"Sc": 0.0, "Al": -0.98}, "Al-rich": {"Sc": -0.98, "Al": 0.0}}}, "values": {"migration barrier, eV": {"r²SCAN": 2.39, "PBEsol": 2.36, "RPBE": 2.1, "optB86b-vdW": 2.25}, "vacancy's formation energy, eV": {"against pure Al": {"r²SCAN": 1.44, "PBEsol": 1.51, "RPBE": 1.24, "optB86b-vdW": 1.44}, "Sc-rich": {"r²SCAN": 0.45, "PBEsol": 0.58, "RPBE": 0.38, "optB86b-vdW": 0.49}, "Al-rich": {"r²SCAN": 1.44, "PBEsol": 1.51, "RPBE": 1.24, "optB86b-vdW": 1.44}}, "activation energy with equilibrium vacancies, eV": {"Sc-rich": {"r²SCAN": 2.75, "PBEsol": 2.72, "RPBE": 2.33, "optB86b-vdW": 2.55}, "Al-rich": {"r²SCAN": 3.73, "PBEsol": 3.65, "RPBE": 3.2, "optB86b-vdW": 3.51}}, "binding energy of the lowest pair, eV": {"r²SCAN": 0.09, "PBEsol": 0.22, "RPBE": 0.14, "optB86b-vdW": 0.19}, "activation energy at a fixed concentration of vacancies, eV": {"r²SCAN": 2.29, "PBEsol": 2.14, "RPBE": 1.96, "optB86b-vdW": 2.06}, "r²SCAN binding energy of a pair 5.84 Å apart, partly with the quicker settings, eV": -0.05, "the path's highest hop that moves the guest": {"in which": "an atom of Al moves 3.2 Å, an atom of Sc moves 1.63 Å and the guest moves 1.02 Å", "its top over the lowest pair, eV": {"r²SCAN": 2.39, "PBEsol": 2.36, "RPBE": 2.1, "optB86b-vdW": 2.25}}, "directions": "That barrier is for travel in all three dimensions.", "agreement": "r²SCAN, PBEsol, RPBE and optB86b-vdW put the migration barrier from 2.10 to 2.39 eV, a spread of 12% of r²SCAN's value."}, "rates": {"about": "Each is log₁₀ of a rate in s⁻¹, as ν exp(−E/kT) with that functional's energy. ν is 3.4 THz, the frequency in a sine-shaped well of the limiting hop's r²SCAN height, length and mass. That leaves out the entropy and the number of equivalent hops, which can add two or more decades, and an error of 0.1 eV is 0.75 decades at 400 °C.", "one pair's passages over the highest saddle": {"100 °C": {"r²SCAN": -19.7, "PBEsol": -19.3, "RPBE": -15.8, "optB86b-vdW": -17.9}, "400 °C": {"r²SCAN": -5.3, "PBEsol": -5.1, "RPBE": -3.2, "optB86b-vdW": -4.3}, "800 °C": {"r²SCAN": 1.3, "PBEsol": 1.5, "RPBE": 2.7, "optB86b-vdW": 2.0}}}, "the lowest form, in r²SCAN": {"form": "The guest is on a site of Al, 0.18 Å from its centre. Empty site: Al (3.5 Å from the guest).", "guest's nearest atoms' distances, Å": {"Sc": [2.73, 2.74, 2.74, 2.75, 2.91, 2.92, 2.93, 2.94], "Al": [3.14, 3.38, 3.39, 3.41, 3.42]}, "guest's Bader charge, e": -1.81, "guest's Bader volume, Å³": 25.7, "guest's moment, μB": 0.53, "relaxation volume, Å³": -10.3, "atoms around the guest (x y z from it, Å)": "Sc -1.63 1.45 1.64; Sc -1.63 1.44 -1.66; Sc 1.66 1.44 1.64; Sc 1.66 1.44 -1.65; Sc -1.57 -1.87 1.58; Sc -1.57 -1.87 -1.60; Sc 1.61 -1.86 1.58; Sc 1.61 -1.87 -1.60; Al 0.02 3.14 -0.01; Al -3.37 -0.20 -0.01; Al 0.01 -0.20 3.39; Al 0.02 -0.20 -3.41; Al 3.42 -0.20 -0.01"}, "the highest saddle, in r²SCAN": {"on a hop in which": "an atom of Al moves 3.2 Å, an atom of Sc moves 1.63 Å and the guest moves 1.02 Å", "guest's nearest atoms' distances, Å": {"Al": [2.34, 2.37, 2.39, 2.66, 2.73, 2.79], "Sc": [2.77, 2.79, 2.89]}, "guest's Bader charge, e": -2.47, "guest's Bader volume, Å³": 23.7, "guest's moment, μB": -0.01, "relaxation volume, Å³": 5.2, "atoms around the guest (x y z from it, Å)": "Al -1.73 1.11 1.11; Al 0.15 -1.69 -1.65; Al 1.94 1.02 0.93; Al -1.23 -2.20 0.87; Al -1.27 0.89 -2.26; Sc 0.09 2.71 -0.56; Sc 0.14 -0.55 2.73; Al 1.48 -2.21 0.87; Sc 1.62 0.93 -2.20; Sc -3.01 -0.74 -0.76"}, "path": {"about": "Energies here are r²SCAN's with the quicker settings, over form A, which is the lowest with the final ones. These hops can be repeated without end, and each round advances the guest by 1.95 Å along [1 -1 -1] on average.", "forms": {"A": {"energy, eV": 0.0, "form": "The guest is on a site of Al, 0.18 Å from its centre. Empty site: Al (3.5 Å from the guest)."}, "B": {"energy, eV": 1.6, "form": "The guest is on a site of Sc, 0.14 Å from its centre. Empty or shared site: Al (2.8 Å from the guest). An atom of Sc (2.7 Å from the guest) stands on a site of Al."}, "C": {"energy, eV": 1.48, "form": "The guest lies off the sites, 0.95 Å from the nearest. Empty or shared sites: Sc (1.0 Å from the guest), Al (3.7 Å from the guest), Al (3.7 Å from the guest). An atom of Sc lies off the sites, 2.48 Å from the guest."}, "D": {"energy, eV": 1.21, "form": "The guest is on a site of Sc, 0.17 Å from its centre. Empty or shared site: Al (2.8 Å from the guest). An atom of Sc (2.6 Å from the guest) stands on a site of Al."}}, "hops": [{"from": "A", "to": "B", "in which": "the guest moves 2.87 Å and an atom of Sc moves 2.62 Å", "top, eV": 1.78}, {"from": "B", "to": "C", "in which": "an atom of Sc moves 1.76 Å and the guest moves 1.07 Å", "top, eV": 1.76}, {"from": "C", "to": "D", "in which": "an atom of Al moves 3.2 Å, an atom of Sc moves 1.63 Å and the guest moves 1.02 Å", "top, eV": 2.31}, {"from": "D", "to": "C", "in which": "an atom of Al moves 3.2 Å, an atom of Sc moves 1.63 Å and the guest moves 1.02 Å", "top, eV": 2.31}, {"from": "C", "to": "B", "in which": "an atom of Sc moves 1.76 Å and the guest moves 1.07 Å", "top, eV": 1.76}, {"from": "B", "to": "A", "in which": "the guest moves 2.87 Å and an atom of Sc moves 2.62 Å", "top, eV": 1.78}]}, "notes_on_the_results": {"doubts": ["With the highest saddle the whole cell distorts (its far half by 0.11 Å), so that energy may depend much on the cell's size."]}, "run_times": ["r²SCAN relaxation of the perfect supercell, in our DFT code (108 atoms): 83 s on 16 vCPUs (AMD EPYC).", "r²SCAN single points at the full cutoff, on the fine mesh with a search for lower electronic states, and on the coarse mesh, in our DFT code, 5 runs (107 to 108 atoms): 33 to 90 s each on one H100.", "single points in PBEsol, RPBE, optB86b-vdW, in our DFT code, 4 runs (107 to 108 atoms): 12 to 60 s each on one H100.", "relaxations of a reference crystal or molecule in each functional, in our DFT code, 8 runs (1 to 2 atoms): 6 to 23 s each on 8 vCPUs (AMD EPYC, AMD EPYC 9755, Intel Xeon).", "a search for forms and paths with the learned potential PET-OMat-S 1.0, which only proposes structures (107 atoms): 556 s on 8 vCPUs (Intel Xeon).", "a stretch of the search for the lowest path, which is many r²SCAN relaxations and elastic bands, in our DFT code (107 atoms): 701 s on one H100.", "a search for single sites' forms with the learned potential PET-OMat-S 1.0, which only proposes structures, 2 runs (107 to 108 atoms): 58 to 127 s each on 4 vCPUs (AMD EPYC, Intel Xeon).", "r²SCAN relaxations of one site, in our DFT code, 2 runs (107 to 108 atoms): 117 to 731 s each on 8 vCPUs (AMD EPYC, AMD EPYC 9755)."]}